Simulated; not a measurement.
{"property": "core-level binding energies and their shifts (XPS)", "surface": "bare Cu(111)", "species": "N2H4 (hydrazine), adsorbed whole. 2 of its N are each bonded to 1 Cu of the surface.", "structure_from": "r²SCAN+rVV10 in our DFT code relaxed it, after a search with a learned potential. It's the lowest structure found in which the adsorbate stays whole, and its reactions, which may lead lower, weren't searched for. In that functional it lies at -0.99 eV from the clean slab and the free adsorbate.", "series": ["Core levels after adsorption of the hydrazines on bare Cu(111), changing the alkyl groups", "Core levels after adsorption of N2H4 on the close-packed faces of bare metals, changing the metal", "Core levels after adsorption of N2H4 on the metals, nitrides and oxides that meet in selective deposition, changing the surface"], "slab": "The slab was cut from the bulk crystal, with 4 atomic layers. The lowest 2 are held at the bulk's places. Here its cell has 64 Cu, 2 N and 4 H in all, on 0.88 nm², which makes 1.14 of the added species per nm².", "definition": "A binding energy is the energy that takes one electron out of that atom's core shell, with the other electrons relaxed and the nuclei held, as in the main line of an X-ray photoelectron spectrum (XPS). It counts from the Fermi level. For a shift from a gas, the clean face's work function is added. A shift is this line less the other, so that a positive one is a higher binding energy. Its initial-state part is the change in the depth of the shell's Kohn–Sham level without a hole, and its final-state part is the rest, which is negative where the hole is better screened. Satellites, multiplets and vibrations are left out.", "method": "Plane-wave PAW DFT in VASP 6.6.1, in r²SCAN, RPBE and PBEsol, all on that one structure, with a cutoff of 450 eV, real-space projectors, Gaussian smearing of 0.15 eV, a shifted 4×4 mesh, and the Coulomb kernel cut off across the vacuum. The PAW files are Cu, N_GW and H. Each energy is the difference of two self-consistent total energies, with and without the hole (ΔSCF). The hole is spherical and has no spin, and the rest of the core is frozen. The runs have no spin. The electron goes to the Fermi level. Our own classical correction, for a charge and its mirror image with the calculated dipole, takes out the repulsion of the hole's periodic images. Charges are Bader's, from critic2, and count the hole's own. They're only a rough guide to a shift, since a hole makes its atom's basin swell, and the border between two atoms of one element moves easily. So a species' gain of Bader electrons overstates what the hole draws from the slab, most of all where its atom is bonded to the surface. A bond here is a distance within about 0.4 Å of the sum of two covalent radii.", "scale": "The calculation gives only differences, so each functional is made to match one measured line of each element, which no shift depends on: N 1s at 405.52 eV in NH3 gas (as given by Jana and Herbert, 2023); Cu 2p3/2 at 932.7 eV from the Fermi level in copper (as given by the X-Ray Data Booklet).", "known_errors": "Our lab check was on faces of metals, clean and with atoms or small molecules. r²SCAN missed 19 measured shifts of the substrate's own top atoms by 0.07 eV on average, or 20% of their mean size (RPBE by 0.06 eV and PBEsol by 0.06 eV), and by 0.1 at most, and had the right sign in 15 of the 15 of 0.2 eV or more. It missed 34 binding energies by 0.20 eV on average, or 0.05% (RPBE by 0.26 eV and PBEsol by 0.27 eV), and by 0.7 at most. In a change of those from one species or surface to another it missed by 0.29 eV, or 23% of the changes' mean size. That met our own marks. On the molecules by which we chose the PAW files, r²SCAN's shifts differed on average from those of all-electron PySCF, whose whole core relaxes, by 0.04 eV for N (1%; 8 molecules; 0.02 eV in the final-state part alone) and 0.09 eV for Cu (16%; 3 molecules; 0.10 eV in the final-state part alone). In tests on Al, Cu or Ru, a line moved by 0.02 eV on average and 0.07 at most with the holes twice as far apart, at the same coverage (6 holes, in PBEsol); by 0.01 eV on average and 0.02 at most with a finer k-mesh (6 holes, in PBEsol); by 0.04 eV on average and 0.14 at most with a cutoff of 600 eV and exact projectors (6 holes, in r²SCAN). At the top of a tall species the holes' distance moved one by 0.11 eV. No thicker slab of a metal was tested. No shift of a surface species from a free molecule was checked against measurements, and such a one also has the error of the face's vacuum level. The lines are for this coverage, and include the field of the species in the other cells. In three PBEsol tests outside metals, a quarter of the coverage moved a line by 0.14 to 0.37 eV, or 14 to 27% of the species' change to the vacuum level. A line also depends on its structure: bonds 0.02 Å shorter moved one molecule's Hf 4f by 0.22 eV.", "substrate": {"about": "Its own lines are of a hole in a supercell of 64 atoms of the bulk crystal, at the slab's calculated lattice. The scales' crystals have lattices of their own, so even a pure metal's line can differ a little from the one that sets its scale.", "binding_energy_eV": {"Cu 2p3/2": {"r²SCAN": 932.8, "RPBE": 932.81, "PBEsol": 932.81}}, "clean_face's_work_function_eV": {"r²SCAN": 4.85, "RPBE": 4.61, "PBEsol": 4.92}, "work_function_with_the_species_in_r²SCAN_eV": 3.28}, "lines": [{"line": "N 1s", "atom": "N1", "which_is": "N in N2H4, bonded to 2 H and N, and to Cu of the surface", "atoms_like_it_with_itself": 2, "bond_lengths_ang": {"H": [1.02, 1.02], "N": [1.45], "surface Cu": [2.15]}, "height_over_the_clean_face's_outermost_heavy_atom_ang": 2.1, "binding_energy_eV": {"r²SCAN": 400.97, "RPBE": 400.89, "PBEsol": 400.91}, "shifts": [{"from": "free N2H4's N bonded to 2 H and N", "eV": {"r²SCAN": -0.14, "RPBE": -0.43, "PBEsol": -0.17}, "initial-state_part_in_r²SCAN_eV": 3.23, "final-state_part_in_r²SCAN_eV": -3.37}], "in_r²SCAN": {"bader_charge_without_and_with_the_hole_e": [-0.81, -0.99], "species'_gain_of_bader_electrons_with_the_hole": 0.59, "correction_for_the_hole's_images_already_included_eV": -0.01}}, {"line": "Cu 2p3/2", "atom": "Cu2", "which_is": "surface Cu bonded to 9 Cu, and to N of the species", "atoms_like_it_with_itself": 2, "bond_lengths_ang": {"Cu": "2.50 to 2.60", "species N": [2.15]}, "height_over_the_clean_face's_outermost_heavy_atom_ang": 0.1, "binding_energy_eV": {"r²SCAN": 932.54, "RPBE": 932.54, "PBEsol": 932.55}, "shifts": [{"from": "the substrate's own line", "eV": {"r²SCAN": -0.27, "RPBE": -0.27, "PBEsol": -0.26}, "initial-state_part_in_r²SCAN_eV": -0.26, "final-state_part_in_r²SCAN_eV": -0.01}], "in_r²SCAN": {"bader_charge_without_and_with_the_hole_e": [0.13, 0.64], "correction_for_the_hole's_images_already_included_eV": 0.0}}], "agreement_of_the_functionals": {"shifts_whose_sign_they_agree_on": 2, "shifts_whose_sign_they_disagree_on": 0, "their_mean_span": "0.15 eV, or 74% of the shifts' mean size"}, "clean_face's_top_atoms'_binding_energies_in_r²SCAN_eV": ["Cu bonded to 9 Cu, 0.0 Å deep: 932.48", "Cu bonded to 12 Cu, 2.0 Å deep: 932.77"], "structure": {"about": "In Å, with z along the outward normal. The atoms with lines are numbered, and the rest of the species and the slab's nearest atoms follow.", "cell_ang": [[10.07, 0.0, 0.0], [-5.035, 8.721, 0.0], [0.0, 0.0, 20.0]], "atoms": ["N1 0.00 0.00 0.00", "Cu2 -0.47 0.42 -2.06", "N 0.36 -1.40 0.00", "H 0.96 -1.64 0.78", "H -0.50 -1.94 0.08", "H 0.86 0.53 0.09", "H -0.61 0.23 0.79", "Cu 0.84 -1.82 -2.06", "Cu -1.71 2.59 -2.16", "Cu -1.68 1.10 -4.16", "Cu -2.99 0.39 -2.16", "Cu 0.82 2.59 -2.17", "Cu -0.42 -1.06 -4.14", "Cu 0.81 1.11 -4.17", "Cu -1.76 -1.82 -2.22", "Cu 2.12 0.41 -2.22", "Cu -0.46 -3.99 -2.18", "Cu -0.44 3.29 -4.19"]}, "run_times": ["the ground state of a slab in VASP, in PBEsol and then RPBE and then r²SCAN (70 atoms): 1,564 s on 16 vCPUs (AMD EPYC).", "a core hole of a slab in VASP, in PBEsol and then RPBE and then r²SCAN, 2 runs (70 atoms): 1,445 to 2,432 s each on 16 vCPUs (AMD EPYC, Intel Xeon)."]}